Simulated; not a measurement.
{"formula": "KNbO3", "space_group": "P4mm", "property": "large polarons", "method": {"name": "r²SCAN, by Fröhlich's model and Feynman's solution of it, from the band masses, the Born charges and the vibrations at Γ", "program": "dft", "known_error": "In our tests on six simple semiconductors and halides, the electrons' coupling lay within 20% of the value that follows from measurements in five (listed by Devreese, arXiv:cond-mat/0004497) and was half of it in CuCl (whose measured phonon we took from memory), and holes, edges of d or f bands and compounds of Pb, Bi or Po weren't tested."}, "notes": ["Masses are in electron masses, at the polar phonons' energy from each band edge, and α is the Fröhlich coupling. The model leaves out short-range forces, which can trap a carrier whatever its α.", "The remaining notes are on the crystal's structure and ground state.", "The gap in r²SCAN is typically 20 to 30% too narrow, by our tests."], "caution": "Some of these results are doubtful; see the notes after them.", "structure": {"cell": {"a": 3.975, "c": 4.107}, "sites": [["K", "1a", 0, 0, 0], ["Nb", "1b", 0.5, 0.5, 0.4829], ["O", "1b", 0.5, 0.5, 0.0337], ["O", "2c", 0.5, 0, 0.5269]], "relaxed_in": "r²SCAN", "starting_structure": "a calculated one from the Materials Project"}, "values": {"electron_frohlich_coupling": null, "electron_polaron_binding_meV": null, "electron_polaron_mass_m_e": null, "hole_frohlich_coupling": null, "hole_polaron_binding_meV": null, "hole_polaron_mass_m_e": null, "mean_longitudinal_polar_phonon_meV": null}, "ground_state": {"method": "r²SCAN", "program": "dft", "energy_above_hull_meV_per_atom": 0, "magnetic_order": "none"}, "notes_on_the_results": {"notes": ["A vibration at Γ is imaginary, at 124i cm⁻¹, so the crystal would distort. That vibration's kinetic energy is 63% O and 36% Nb.", "ε∞ is 5.07. What follows is for the undistorted crystal, and leaves out any vibration that stays imaginary with the long wave's own field. By the others, 1/ε∞ − 1/ε₀, as a mean over directions, is 0.218. The longitudinal polar modes that screen most lie between 22 and 103 meV. One mean stands for them only roughly. Of all this, only ε∞ counts as a value.", "Electrons, at Γ: the conductivity mass is 0.46, and α uses ⟨√m⟩² = 0.59. Summed over the polar modes, α is 3.07, and with a mean phonon of 55 meV the length √(ħ/2mω) is 10.9 Å. The polaron is bound by 175 meV, and its mass is 1.2. With the band's anisotropy, the coupling is taken to add to the polaron's mass as α = 4.08 would in a round band. By direction and band, the masses run from about 0.30 to 5.1 or more, so one mass stands for them only roughly. None of these numbers for the electrons counts as a value, since the crystal would distort.", "Holes, at A: the conductivity mass is 1.6, and α uses ⟨√m⟩² = 2.1. Summed over the polar modes, α is 5.80, and with a mean phonon of 54 meV the length √(ħ/2mω) is 5.8 Å. The polaron is bound by 350 meV, and its mass is 43. With the band's anisotropy, the coupling is taken to add to the polaron's mass as α = 7.76 would in a round band. By direction and band, the masses run from about 1.0 to 20 or more, so one mass stands for them only roughly. The polaron's binding and mass are unsure, since so strongly coupled a carrier may well trap itself and hop, which a large polaron's model doesn't describe. At 0.76 Å⁻¹ from this edge the band is still within 0.03 eV of it, where even the heaviest fitted mass would put it 0.11 eV away. So the band is flatter along that way than the model takes it to be, or has another valley there, and these carriers' values are rough. None of these numbers for the holes counts as a value, since the crystal would distort."]}, "run_times": {"this_property": ["r²SCAN DFPT Γ-point phonons, permittivity and Born charges with their ground state (5 atoms, 250 k-points, further k-points of its own for the field's response): 38 s on 4 vCPUs (Intel Xeon).", "r²SCAN single point with band energies, 2 runs (5 atoms, 128 k-points, bands at 49 k-points): 7 s each on 4 vCPUs (Intel Xeon).", "Together these used 3.5 vCPU-minutes."]}}